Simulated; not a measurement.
{"formula": "AgIrF6", "space_group": "R-3", "property": "band gap", "method": {"name": "HSE06, without phonons or spin–orbit coupling", "program": "The DFT code (and the DFT code for the ground state's spin–orbit coupling)", "known_error": "In our one test on a magnet of a 4d or 5d metal HSE06's gap was about 2 eV wider than the measured one, and in 44 magnetic insulators of 3d metals it missed by 0.7 eV on average."}, "notes": ["Whether the gap is direct is judged in the zone of the magnetic cell, which is twice as large as the crystal's primitive cell and folds its bands.", "HSE06 with spin–orbit coupling isn't set up here for magnets.", "Spin–orbit coupling, which is left out, may change this gap.", "An atomic sphere holds only a third to three quarters of a 4d or 5d ion's spin.", "The remaining notes are on the crystal's structure and ground state.", "The ground state's two gaps alone don't show whether spin–orbit coupling has inverted the bands.", "The magnetic orders were compared without spin–orbit coupling, which is strong on Ir, and can change which is lowest.", "r²SCAN can choose the wrong magnetic order, or give one to a crystal that really has none."], "caution": "The crystal's structure or ground state is in some doubt; see the notes after the results.", "values": {"band_gap_eV": 1.37, "gap_type": "indirect, but nearly direct", "least_direct_gap_eV": 1.39, "band_gap_with_spin_orbit_eV": null, "sizes_of_the_largest_moments_within_atomic_spheres_μB": {"Ir": 0.92, "F": 0.13}}, "structure": {"cell": {"a": 5.176, "c": 15.009}, "sites": [["Ag", "3a", 0, 0, 0], ["Ir", "3b", 0, 0, 0.5], ["F", "18f", 0.0232, 0.3099, 0.4263]], "relaxed_in": "r²SCAN", "starting_structure": "a calculated one, made by putting other elements into a structure from the Materials Project or the Crystallography Open Database and relaxing it with the learned potential PET-OMat"}, "ground_state": {"method": "r²SCAN", "program": "The DFT code, and the DFT code for spin–orbit coupling, in r²SCAN's locally collinear form", "energy_above_hull_meV_per_atom": 0, "band_gap_eV": 0.25, "band_gap_with_spin_orbit_eV": 0.15, "magnetic_order": "antiferromagnetic", "kind_of_order_is_decided_in_this_method": false}, "notes_on_the_results": {"notes": ["The remaining notes are on the crystal's structure and ground state.", "In its magnetic order, a distortion strains the crystal by up to 1.6% and shifts atoms by up to 0.04 Å, which is averaged out in the structure that is given.", "The two runs' gaps are 0.15 eV with the coupling and 0.26 eV without it. The gap with the coupling is given as it stands, so its difference from the ground state's own gap includes the change of PAW data. The run with the coupling was started afresh, and also from larger moments. The starts ended within 0.1 meV per atom of each other, and the first is given. The spins' common axis was held where it started, and another may be lower in energy.", "With spin–orbit coupling, Ir's spin density can point many ways within each atom, and r²SCAN has no unique form for that. The run with it takes the locally collinear form, which follows the spin's direction at each point. The gap and Ir's spin can depend strongly on that choice, and on the code. The projected form, which is the DFT code's default and takes only the spin along one axis, tends to give narrower gaps, and the multicollinear form wider ones. None is known to be the most accurate."]}, "run_times": {"this_property": ["HSE06 single point with band energies, 2 runs (16 atoms, 30 k-points, spin-polarised): 65 s (bands at 7 k-points) and 83 s (bands at 9 k-points) on 16 vCPUs (AMD EPYC)."]}}